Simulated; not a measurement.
{"material": "amorphous SiO₂/largely crystalline HfO₂ with an oxide layer of 75% Sm and 25% P", "family": "dipole layers between amorphous silica and largely crystalline hafnia", "design": {"dopant": "Sm", "codopant": "P", "share": 25}, "added_cations_1e14_per_cm2": {"P": 1.81, "Sm": 5.44}, "method": "Learned potentials made this structure. NEP89 quenched the two films, and PET-MAD relaxed them, and then, with every mass set to 25 u, melted the middle of the stack at 5000 K, held it at 3200 K for 4.5 ps, cooled it to 1400 K in 9 ps and then to 100 K, and relaxed it. r²SCAN in our DFT code at 500 eV (PAW, Γ point, dipole correction) then relaxed it for up to 12 steps, towards 0.12 eV/Å. Atoms tagged 0 stayed where the potentials put them, and those tagged 2 moved as one body. The undoped stacks' and crystalline oxides' values were calculated beforehand in our DFT code, with the same PAW files. A threshold shift is the vacuum step of a blank, which is the same stack with a layer of HfO₂, less this stack's. The learned potential is poor for open 4f shells, so it melted Y in place of Sm, and only the DFT relaxation tells the two apart. There Sm is trivalent, with its 4f electrons held in the core, so their levels are left out of the gap. In trials with P alone, no chain of bonds joined the silica to the hafnia in 3 of 16 cells. The shift of such a cell is that of two separate faces with the oxide between them, and not of a bonded gate stack.", "check_against_measurements": "This method missed its check: for six elements, differences between mean shifts were 0.32 V off, where 0.25 was allowed and predicting no change gives 0.44. That supports a large change's direction, and not its size. The other quantities are unchecked. No measured shift was compared for P. No measured shift was compared for Sm.", "limits": "There is no silicon channel, gate metal or fixed charge, and the layer was put at the interface by hand. The potentials have no explicit long-range electrostatics. PET-MAD's energies favour large dipoles more than r²SCAN's do, so it probably exaggerates differences between layers. The slab's free faces can set its gap. The melt's height is fixed by an assumed volume for each oxide, which the added thickness mostly repeats.", "note": "This is one small glass. Its step scatters from glass to glass by 0.6 to 1.2 V, depending on the layer, so only the mean of many is a prediction. A state's shares are as our DFT code divides it among the atoms, and another division would give other shares.", "caution": "Some of these results are doubtful; see the notes after them.", "zero_of_the_shifts": "The blank only adds HfO₂ to HfO₂, which should shift nothing, yet its vacuum step lies 0.26 ± 0.05 V from that of the stack with no layer, for an unknown cause. So the zero of these shifts is unsure by about that much, and those from the blank were mostly more negative than the measured ones.", "threshold_shift_of_all_cells_V": {"mean": -0.531, "standard_error": 0.08, "cells": 126, "mean_from_the_stack_with_no_layer": -0.278}, "r2SCAN": {"vacuum_step_hafnia_less_silica_eV": 0.046, "slab_gap_eV": 3.517, "highest_filled_state_shares": {"Si": 0.0, "O": 0.96, "Hf": 0.04, "Sm": 0.0, "P": 0.0}, "lowest_empty_state_shares": {"Si": 0.08, "O": 0.58, "Hf": 0.0, "Sm": 0.33, "P": 0.0}, "threshold_shift_V": -2.188, "largest_force_left_eV_per_angstrom": 0.056, "dopants": {"P": {"effective_coordination_number": 3.74, "oxygen_bond_angstrom": 1.535, "share_of_its_oxygens_on_Si": 0.38, "share_of_its_oxygens_on_Hf": 0.12}, "Sm": {"effective_coordination_number": 5.28, "oxygen_bond_angstrom": 2.316, "share_of_its_oxygens_on_Si": 0.62, "share_of_its_oxygens_on_Hf": 0.38}}, "Si_O_Si_bridges": 39, "oxygens_on_one_Si": 18, "O_O_bonds": 0}, "structure_from_the_learned_potentials": {"cell_angstrom": [10.5, 10.5, 30.0], "elements": "Si Si O O O Si O Si Si O O Si O O Si O O O O O O Si O O Si Si Si Si O O O Si O O O O Si O Si O O O O O Si O O O Si O O Si O Si O O Si O O O Si O Si O O O O O Si O Si O Hf O Hf O O O O O O O O O Hf Hf Hf Hf O O O O O O O Hf Hf Hf O O O O O Hf Hf O O O O Hf O Hf O O O Hf O Hf Hf O Hf O O Hf O O O O Hf Hf Hf O Hf O O O O O Hf O Hf O O O Sm O P Sm Sm O O O O O O O O O O P Sm O O O Sm Sm", "tags": "1101001110111000010010110100001001100010000000110111110001011111001110111111111111212121212221121122212222212222121221221212122121211121211112221111111111111111111111", "positions_angstrom": [[9.405, 5.768, 14.061], [5.634, 7.48, 9.726], [6.332, 1.3, 5.403], [4.15, 1.658, 12.09], [5.314, 8.679, 8.611], [4.929, 1.329, 6.257], [8.015, 8.578, 13.722], [7.736, 3.056, 10.526], [3.418, 8.59, 13.076], [9.841, 3.925, 7.13], [6.216, 3.188, 11.231], [9.077, 8.682, 14.973], [0.815, 2.424, 11.699], [1.359, 10.039, 5.65], [8.41, 9.022, 7.597], [3.289, 8.158, 5.83], [5.456, 6.79, 6.626], [10.485, 4.535, 14.187], [3.045, 9.826, 7.843], [9.927, 9.384, 7.168], [4.439, 6.481, 10.143], [8.284, 3.799, 7.592], [2.258, 1.02, 10.16], [8.357, 9.987, 11.598], [10.483, 0.13, 6.295], [6.543, 5.828, 15.128], [7.74, 1.018, 6.178], [6.879, 6.454, 7.321], [4.402, 2.863, 6.337], [0.426, 1.409, 7.165], [10.193, 0.528, 9.958], [3.821, 6.833, 6.609], [3.861, 0.31, 5.567], [3.586, 7.035, 12.505], [8.554, 8.954, 16.478], [8.003, 7.577, 6.992], [0.567, 2.962, 7.556], [3.082, 6.84, 8.088], [0.794, 1.707, 10.284], [7.867, 2.301, 7.164], [8.279, 9.181, 9.189], [9.19, 0.723, 5.424], [6.716, 6.516, 8.94], [3.444, 5.372, 5.983], [4.472, 10.071, 8.616], [1.948, 3.514, 6.982], [10.267, 9.761, 14.857], [4.504, 10.429, 10.204], [2.856, 9.693, 6.212], [6.767, 6.95, 16.253], [8.838, 3.574, 11.525], [3.255, 5.739, 9.294], [6.318, 8.033, 11.082], [4.219, 5.839, 13.404], [8.104, 3.951, 9.184], [0.556, 2.949, 9.174], [3.469, 4.04, 6.932], [9.696, 7.093, 15.012], [7.447, 10.14, 6.959], [5.73, 6.25, 13.785], [5.166, 2.91, 12.438], [4.826, 9.193, 13.478], [0.308, 3.666, 15.612], [1.621, 6.928, 16.358], [3.98, 4.497, 8.437], [5.157, 0.792, 7.79], [1.986, 5.344, 10.188], [7.74, 1.457, 10.028], [3.364, 0.493, 11.206], [7.414, 4.981, 6.896], [8.641, 0.111, 10.144], [7.939, 5.254, 14.498], [7.693, 3.93, 20.292], [1.861, 3.588, 15.83], [7.712, 7.324, 20.426], [3.288, 5.885, 14.786], [1.877, 0.208, 19.664], [9.948, 0.143, 20.492], [7.972, 7.046, 18.472], [0.623, 6.906, 19.294], [10.242, 1.553, 18.189], [9.281, 2.649, 21.005], [2.418, 9.552, 24.588], [6.449, 5.589, 20.178], [2.416, 2.868, 23.063], [8.057, 0.597, 20.506], [5.915, 8.116, 23.068], [0.668, 8.965, 20.001], [4.166, 6.713, 22.582], [7.75, 1.958, 19.107], [9.417, 9.548, 24.593], [7.665, 9.235, 22.776], [2.415, 1.492, 24.535], [9.505, 8.133, 20.99], [3.464, 2.447, 18.53], [4.168, 0.202, 24.16], [4.149, 7.075, 20.395], [0.221, 0.199, 16.621], [2.416, 6.742, 24.538], [0.666, 9.235, 22.772], [0.669, 6.714, 22.581], [0.579, 3.834, 19.495], [0.666, 3.985, 22.77], [5.916, 2.868, 23.063], [7.667, 0.201, 24.161], [2.414, 4.3, 24.589], [7.664, 6.715, 22.582], [5.867, 3.056, 20.897], [4.165, 1.464, 22.579], [7.666, 5.452, 24.161], [0.668, 1.463, 22.577], [9.416, 2.867, 23.062], [9.084, 5.428, 20.671], [5.917, 4.296, 24.592], [5.851, 7.987, 21.056], [4.166, 5.452, 24.164], [7.667, 1.463, 22.578], [6.26, 5.743, 17.991], [0.667, 5.451, 24.16], [9.417, 6.738, 24.536], [0.634, 1.91, 20.185], [4.166, 3.986, 22.775], [2.391, 2.71, 20.981], [9.416, 8.117, 23.067], [2.504, 8.18, 20.809], [4.169, 9.238, 22.771], [9.416, 1.487, 24.531], [4.627, 4.638, 18.473], [2.417, 8.118, 23.066], [3.237, 0.529, 18.202], [0.667, 0.202, 24.159], [2.982, 5.375, 20.484], [4.012, 3.623, 20.15], [4.944, 10.23, 18.191], [5.916, 9.546, 24.597], [6.564, 0.291, 15.172], [9.417, 4.298, 24.59], [5.732, 4.757, 16.047], [8.795, 2.808, 17.419], [6.114, 2.223, 13.69], [0.616, 5.432, 20.575], [5.917, 1.486, 24.53], [7.667, 3.986, 22.773], [5.913, 6.737, 24.538], [3.777, 3.777, 16.642], [10.084, 2.176, 15.732], [6.188, 1.768, 15.285], [6.482, 8.898, 17.581], [0.336, 4.443, 11.456], [7.47, 9.457, 19.622], [4.818, 2.012, 15.856], [4.025, 7.846, 16.242], [2.768, 9.733, 12.078], [0.25, 9.154, 18.03], [7.32, 2.476, 16.014], [7.755, 4.323, 18.297], [4.327, 4.261, 12.872], [9.915, 4.481, 16.746], [2.118, 0.376, 16.589], [2.837, 7.302, 15.553], [8.313, 7.809, 11.612], [5.135, 7.328, 18.641], [9.567, 6.218, 12.499], [2.411, 8.269, 14.352], [10.033, 7.042, 17.385], [6.565, 10.156, 13.078]]}, "structure_after_r2SCAN": {"cell_angstrom": [10.5, 10.5, 30.0], "elements": "Si Si O O O Si O Si Si O O Si O O Si O O O O O O Si O O Si Si Si Si O O O Si O O O O Si O Si O O O O O Si O O O Si O O Si O Si O O Si O O O Si O Si O O O O O Si O Si O Hf O Hf O O O O O O O O O Hf Hf Hf Hf O O O O O O O Hf Hf Hf O O O O O Hf Hf O O O O Hf O Hf O O O Hf O Hf Hf O Hf O O Hf O O O O Hf Hf Hf O Hf O O O O O Hf O Hf O O O Sm O P Sm Sm O O O O O O O O O O P Sm O O O Sm Sm", "tags": "1101001110111000010010110100001001100010000000110111110001011111001110111111111111212121212221121122212222212222121221221212122121211121211112221111111111111111111111", "positions_angstrom": [[9.425, 5.774, 13.804], [5.629, 7.492, 9.724], [6.332, 1.3, 5.403], [4.022, 1.691, 11.97], [5.314, 8.679, 8.611], [4.929, 1.329, 6.257], [8.034, 8.512, 13.496], [7.695, 2.996, 10.48], [3.261, 8.6, 12.935], [9.841, 3.925, 7.13], [6.156, 3.139, 11.096], [9.188, 8.688, 14.647], [0.839, 2.218, 11.663], [1.359, 10.039, 5.65], [8.41, 9.022, 7.597], [3.289, 8.158, 5.83], [5.456, 6.79, 6.626], [10.472, 4.507, 13.87], [3.045, 9.826, 7.843], [9.927, 9.384, 7.168], [4.476, 6.451, 10.122], [8.284, 3.799, 7.592], [2.267, 0.995, 9.963], [8.457, 10.051, 11.537], [10.483, 0.13, 6.295], [6.565, 5.896, 14.817], [7.74, 1.018, 6.178], [6.879, 6.454, 7.321], [4.402, 2.863, 6.337], [0.426, 1.409, 7.165], [10.186, 0.514, 9.775], [3.821, 6.833, 6.609], [3.861, 0.31, 5.567], [3.483, 7.072, 12.315], [8.729, 9.062, 16.152], [8.003, 7.577, 6.992], [0.567, 2.962, 7.556], [3.082, 6.84, 8.088], [0.801, 1.633, 10.2], [7.867, 2.301, 7.164], [8.279, 9.181, 9.189], [9.19, 0.723, 5.424], [6.716, 6.516, 8.94], [3.444, 5.372, 5.983], [4.472, 10.071, 8.616], [1.948, 3.514, 6.982], [10.36, 9.756, 14.423], [4.487, 10.406, 10.204], [2.856, 9.693, 6.212], [6.862, 7.025, 15.908], [8.807, 3.367, 11.519], [3.273, 5.738, 9.286], [6.286, 8.116, 11.052], [4.205, 5.871, 13.142], [8.104, 3.951, 9.184], [0.556, 2.949, 9.174], [3.469, 4.04, 6.932], [9.8, 7.09, 14.718], [7.447, 10.14, 6.959], [5.723, 6.292, 13.478], [5.087, 2.897, 12.296], [4.644, 9.236, 13.342], [0.285, 3.563, 15.248], [1.752, 6.73, 16.216], [3.98, 4.497, 8.437], [5.157, 0.792, 7.79], [2.005, 5.344, 10.148], [7.687, 1.427, 9.893], [3.276, 0.491, 11.125], [7.414, 4.981, 6.896], [8.652, 0.151, 10.084], [7.947, 5.287, 14.192], [7.813, 4.033, 19.967], [1.838, 3.413, 15.349], [7.818, 7.431, 20.11], [3.303, 5.847, 14.532], [1.977, 0.302, 19.274], [10.065, 0.232, 20.15], [8.001, 7.14, 18.154], [0.796, 6.969, 19.034], [10.322, 1.598, 17.818], [9.401, 2.735, 20.649], [2.542, 9.635, 24.243], [6.57, 5.688, 19.853], [2.54, 2.951, 22.718], [8.177, 0.674, 20.2], [6.039, 8.2, 22.723], [0.799, 9.045, 19.668], [4.29, 6.796, 22.237], [7.843, 2.015, 18.784], [9.541, 9.631, 24.248], [7.79, 9.318, 22.43], [2.539, 1.575, 24.19], [9.618, 8.232, 20.643], [3.432, 2.592, 18.218], [4.292, 0.286, 23.815], [4.256, 7.147, 20.06], [0.214, 0.165, 16.272], [2.54, 6.825, 24.193], [0.79, 9.318, 22.427], [0.793, 6.798, 22.236], [0.69, 3.924, 19.135], [0.79, 4.068, 22.425], [6.04, 2.952, 22.718], [7.791, 0.284, 23.816], [2.538, 4.383, 24.244], [7.789, 6.798, 22.237], [5.985, 3.153, 20.561], [4.289, 1.547, 22.234], [7.791, 5.535, 23.816], [0.793, 1.546, 22.232], [9.54, 2.951, 22.717], [9.209, 5.521, 20.313], [6.042, 4.38, 24.247], [5.953, 8.08, 20.71], [4.29, 5.535, 23.818], [7.792, 1.547, 22.233], [6.339, 5.827, 17.689], [0.791, 5.534, 23.815], [9.541, 6.822, 24.19], [0.746, 1.992, 19.813], [4.291, 4.069, 22.429], [2.481, 2.791, 20.656], [9.54, 8.201, 22.722], [2.641, 8.279, 20.482], [4.294, 9.321, 22.426], [9.54, 1.571, 24.186], [4.708, 4.758, 18.23], [2.542, 8.201, 22.72], [3.26, 0.684, 17.769], [0.791, 0.286, 23.814], [3.059, 5.442, 20.205], [4.101, 3.692, 19.853], [4.94, 10.369, 17.89], [6.04, 9.629, 24.252], [6.425, 0.269, 15.046], [9.541, 4.381, 24.245], [5.767, 4.836, 15.746], [8.816, 2.812, 17.104], [6.003, 2.206, 13.542], [0.766, 5.481, 20.286], [6.042, 1.569, 24.185], [7.791, 4.069, 22.428], [6.038, 6.82, 24.192], [3.683, 3.993, 16.348], [9.977, 2.128, 15.36], [6.085, 1.76, 15.134], [6.537, 9.045, 17.231], [0.368, 4.327, 11.421], [7.578, 9.556, 19.3], [4.728, 2.051, 15.714], [4.08, 7.818, 15.927], [2.597, 9.739, 11.938], [0.345, 9.169, 17.716], [7.247, 2.467, 15.795], [7.851, 4.399, 17.961], [4.281, 4.286, 12.642], [9.976, 4.436, 16.39], [2.102, 0.342, 16.2], [2.86, 7.237, 15.343], [8.414, 7.812, 11.315], [5.202, 7.412, 18.301], [9.602, 6.184, 12.239], [2.28, 8.188, 14.202], [10.074, 6.971, 17.155], [6.49, 10.099, 12.868]]}, "notes_on_the_results": {"known_limit": "Where our DFT code holds a lanthanide's 4f shell in the core, it uses pslibrary's PAW files with an added f projector. That projector was set by agreement with VASP, so a repeat in VASP isn't wholly independent. "}, "run_times": ["melt and quench of 2 cells with the learned potential PET-MAD, 64 runs (166 atoms): 2,978 to 6,451 s each on 4 vCPUs (AMD EPYC, Intel Xeon).", "r²SCAN relaxation in our DFT code, 128 runs (166 atoms): 169 to 1,270 s each on 16 vCPUs (AMD EPYC, Intel Xeon).", "HSE06 single point in our DFT code, 3 runs (166 atoms): 434 to 578 s each on 16 vCPUs (AMD EPYC)."]}